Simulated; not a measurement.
{"step": "a step that breaks Ga142–Cl267, Ga149–H268, Ga150–O243 and Cl267–H268 and forms Al141–Cl267 and O241–H268, which the search gave in place of Ga• + HCl → Ga–Cl + H", "site": "a dangling bond on Ga, backed by three N", "place": "0.6 Å into the Al₀.₂₅Ga₀.₇₅N from interface 1, the metal face, (0001), of Al₀.₂₅Ga₀.₇₅N under SiO₂", "stack": "SiO₂ on the polar faces of Al₀.₂₅Ga₀.₇₅N", "model": "The clean cell has 266 atoms and is 11.5 × 11.5 Å in the plane. It repeats 12 Å of Al₀.₂₅Ga₀.₇₅N and 13 Å of amorphous SiO₂, with no vacuum. In the plane the Al₀.₂₅Ga₀.₇₅N has r²SCAN's lattice constant of GaN (a = 3.184 Å). About a quarter of each plane's cations are Al, at random, but its band edges are an ordered alloy's. The film is one small, fully bonded network of about 2.3 g/cm³, which stands in for the glass. Interface 1 has nine Ga–O and three Al–O bonds to the film. Interface 2 has seven N–Si and four N–Ga bonds to the film, with four Ga atoms in the film beside it. Both faces' bonding was chosen by counting electrons, to fill every bond and to offset the crystal's polarisation. The cell has one threefold Al atom and three threefold O atoms. The cell began with the bonds of a model of SiO₂ on the polar faces of GaN. That is one of 48 networks that were annealed by switching bonds under a model of springs, with six H atoms on chosen sorts of site. The learned potential PET-MAD relaxed the lowest, and r²SCAN chose among eight for a low energy, a clean gap, a small field in the channel and a usual density. The cell was aged until 47 anneals and pushes with PET-MAD proposed nothing that r²SCAN put 0.01 eV lower. r²SCAN then relaxed its atoms and its period. A real interface has many local structures, and this is only one.", "method": "Plane-wave PAW DFT in our DFT code, with waves that fade out about a cutoff of 510 eV and end at 561, the one k-point (¼, ¼, ¼) and 0.01 eV of Gaussian smearing. A model of springs sketched routes for this step, with its possible partners and the sides from which they meet. A learned potential followed those, and proposed 3 routes. The meta-GGA r²SCAN took a single point at each one's top, and relaxed the ends of the lowest 2, with all atoms free in a fixed lattice. It ran a climbing-image nudged elastic band of five inner images on 1 of them. The screened hybrid HSE06 then relaxed that route's ends and band again. The values in the double range-separated hybrid HISS and the long-range corrected hybrid LC-ωPBE are single points on HSE06's structures. The values in r²SCAN+rVV10 and the GGA RPBE are single points on r²SCAN's structures. The periodic images of each stage's fitted dipole are removed by this study's own model of layered dielectrics. Every functional's start, top and end were solved with a search for lower electronic states. This is one step at one site of one model, and another mechanism can be lower. The energies have no vibrations, tunnelling or temperature.", "known_errors": "Against 10 measured activation energies of H₂'s reaction with dangling bonds and of the H's loss, with zero-point terms, HSE06 was 0.35 eV off on average (16% of their size). That missed our marks, but beat predicting no change between like cases. The others' mean misses were: HISS 0.36 eV (17%), r²SCAN 0.39 eV (18%). At the Si and Ge of a channel, its barriers counted from H₂ in the gas were on average 0.33 eV too low (21%), and its energies to free an H atom 0.48 eV too high (18%). Some of the measured barriers count from H₂ dissolved in the oxide, which could move that first error by 0.1 eV (6%) either way. Those are all in Si, SiGe, SiC or SiO₂, and no other material's, passivant's or step's energy was checked. In 162 cases drawn at random, a wider search from another seed found a top over 0.1 eV lower in r²SCAN for 11, by up to 1.05 eV (65% of its barrier). In 124 cases, VASP's r²SCAN barrier on the same structures differed by 0.01 eV on average (0.9%). A site alone was relaxed once from the clean stack's structure, with no search for lower forms. ", "notes": ["The path was begun for the named step, so a more direct one between these ends can be much lower.", "In HSE06 and r²SCAN the H that is given off ends bonded to O241, and not as a free atom.", "In r²SCAN an atom over 5 Å away moves by over 0.4 Å between the ends, so the energies may include a change in the stack itself.", "The two paths differ in whether Ga142–O154 changes, so some of the functionals' spread may come from that."], "conventions": "The reaction energy is the end's less the start's. Each is this route's own local minimum, with the reactants or the products side by side, and their lowest form can lie well under it. Atoms keep their numbers in the clean stack, but for added ones and the site's own H, which follow those, and z runs across the layers. Each near atom is given in one periodic image, so a bond may cross the cell's edge. An IAO charge is an atom's charge in our DFT code's intrinsic atomic orbitals.", "bonds_in_HSE06": {"broken": ["Ga142–Cl267", "Ga149–H268", "Ga150–O243", "Cl267–H268"], "formed": ["Al141–Cl267", "O241–H268"]}, "barrier_eV": {"HSE06": 0.05, "HISS": 0.07, "LC-ωPBE": 0.07, "r²SCAN": 0.03, "r²SCAN+rVV10": 0.03, "RPBE": 0.0}, "reverse_barrier_eV": {"HSE06": 1.05, "HISS": 1.06, "LC-ωPBE": 0.96, "r²SCAN": 0.96, "r²SCAN+rVV10": 0.96, "RPBE": 1.08}, "reaction_energy_eV": {"HSE06": -1.0, "HISS": -0.99, "LC-ωPBE": -0.89, "r²SCAN": -0.93, "r²SCAN+rVV10": -0.93, "RPBE": -1.08}, "eV over the neutral dangling bond alone and HCl in the gas": {"start": {"HSE06": -0.08, "HISS": -0.29, "LC-ωPBE": -0.25, "r²SCAN": -0.36, "r²SCAN+rVV10": -0.66, "RPBE": 0.76}, "top": {"HSE06": -0.03, "r²SCAN": -0.33, "r²SCAN+rVV10": -0.63, "RPBE": 0.76}, "end": {"HSE06": -1.08, "HISS": -1.28, "LC-ωPBE": -1.15, "r²SCAN": -1.29, "r²SCAN+rVV10": -1.59, "RPBE": -0.32}}, "eV over the neutral passivated site alone and a free H atom": {"start": {"RPBE": -0.03}, "top": {"RPBE": -0.03}}, "agreement_of_the_functionals": {"spread_of_the_barrier": "0.07 eV, where HSE06's barrier is 0.05 eV", "all_give_the_reaction_energy_one_sign": true}, "paths": {"HSE06": {"distance_along_it_angstrom": [0.0, 2.0, 3.36, 4.32, 5.54, 6.68], "uncorrected_energy_eV": [0.0, 0.05, -0.1, -0.01, -0.68, -0.99, -1.0], "lengths_angstrom": {"Al141–Cl267": [3.67, 2.99, 2.3, 2.33, 2.31, 2.22, 2.17], "Ga142–Cl267": [2.34, 2.43, 3.14, 2.71, 2.66, 2.92, 3.16], "Ga149–Cl267": [3.11, 2.91, 3.0, 2.64, 2.65, 2.76, 2.94], "Ga149–H268": [1.77, 1.72, 1.75, 1.8, 2.23, 2.99, 3.15], "Ga150–O243": [2.15, 2.15, 2.14, 2.17, 2.26, 2.44, 2.81], "O241–H268": [3.14, 3.02, 3.42, 2.15, 1.04, 0.97, 0.97], "Cl267–H268": [1.65, 1.76, 1.7, 2.63, 3.39, 4.21, 4.55]}}, "r²SCAN": {"distance_along_it_angstrom": [0.0, 0.71, 1.86, 2.98, 4.21, 5.13, 6.39], "uncorrected_energy_eV": [0.0, 0.03, -0.09, -0.07, -0.82, -0.88, -0.93], "lengths_angstrom": {"Al141–Cl267": [3.62, 3.02, 2.31, 2.33, 2.29, 2.23, 2.17], "Ga142–O154": [2.82, 2.79, 2.7, 2.67, 2.74, 2.59, 2.25], "Ga142–Cl267": [2.34, 2.41, 3.04, 2.71, 2.7, 2.9, 3.2], "Ga149–Cl267": [3.1, 2.9, 2.95, 2.66, 2.68, 2.76, 2.98], "Ga149–H268": [1.73, 1.7, 1.71, 1.75, 2.57, 2.96, 3.17], "Ga150–O243": [2.16, 2.16, 2.15, 2.18, 2.35, 2.5, 2.86], "O241–H268": [3.07, 2.91, 3.23, 2.17, 0.99, 0.97, 0.97], "Cl267–H268": [1.72, 1.86, 1.83, 2.63, 3.71, 4.17, 4.62]}}}, "hydrogen's_vibrations_in_r²SCAN": {"moving_atoms_with_all_others_held": ["H268"], "harmonic_modes_per_cm": {"start": [537, 641, 1306], "top": [522, 575, 1386], "end": [353, 992, 3556]}, "note": "The top's unstable mode needs atoms that are held here, so it isn't among these, and the top's zero-point term keeps a mode too many.", "zero_point_energy_to_add_eV": {"barrier": {"H": 0.0, "D": 0.0}, "reverse_barrier": {"D": -0.106}, "reaction_energy": {"D": 0.106}}}, "rates": {"about": "Estimates as (kT/h) exp(−barrier/kT), with any zero-point term above, and with no entropy or tunnelling. They are for atoms that already lie as at that end, so the supply of a reactant isn't in them. A barrier under 0.15 eV has none, nor has a path with no top between its ends, or an end that is held or that lies over a dip. The isotope ratio is from the harmonic partition functions of the modes above. An error of 0.1 eV is a factor of 18 at 125 °C, and of 6 at 400 °C.", "reverse at 125 °C": {"log10_per_second": {"HSE06": 1.5, "HISS": 1.4, "LC-ωPBE": 2.7, "r²SCAN": 2.7, "r²SCAN+rVV10": 2.7, "RPBE": 1.1}, "spread_in_decades": 1.6, "rate_over_that_with_D_for_every_moving_H": 3.4}, "reverse at 400 °C": {"log10_per_second": {"HSE06": 6.4, "HISS": 6.3, "LC-ωPBE": 7.1, "r²SCAN": 7.1, "r²SCAN+rVV10": 7.1, "RPBE": 6.2}, "spread_in_decades": 0.9, "rate_over_that_with_D_for_every_moving_H": 1.9}}, "electrons_in_HSE06": {"gap of Al₀.₂₅Ga₀.₇₅N, eV": 3.72, "start": {"iao_charges": {"Cl267": -0.04, "H268": 0.07, "Ga149": 0.75}, "hirshfeld_spins": {"Cl267": 0.31, "Ga149": 0.25, "H268": 0.2}, "localised orbitals over the valence edge of Al₀.₂₅Ga₀.₇₅N": [{"eV": 0.87, "spin": "up", "filling": 1.0, "largest_shares": {"H268": 0.3, "Cl267": 0.29, "N135": 0.05}}, {"eV": 3.05, "spin": "down", "filling": 0.0, "largest_shares": {"H268": 0.3, "Cl267": 0.26, "Ga149": 0.16}}]}, "top": {"iao_charges": {"Cl267": -0.06, "H268": 0.06, "Ga149": 0.76}, "hirshfeld_spins": {"Cl267": 0.33, "H268": 0.23, "N133": 0.05}, "localised orbitals over the valence edge of Al₀.₂₅Ga₀.₇₅N": [{"eV": 0.6, "spin": "up", "filling": 1.0, "largest_shares": {"Cl267": 0.3, "H268": 0.3, "Ga149": 0.09, "N133": 0.06}}, {"eV": 2.86, "spin": "down", "filling": 0.0, "largest_shares": {"H268": 0.32, "Cl267": 0.28, "Ga149": 0.13, "N133": 0.05}}]}, "end": {"iao_charges": {"Cl267": -0.24, "H268": 0.43, "Ga149": 0.57}, "hirshfeld_spins": {"Ga149": 0.49, "N133": 0.09}, "localised orbitals over the valence edge of Al₀.₂₅Ga₀.₇₅N": [{"eV": 2.64, "spin": "up", "filling": 1.0, "largest_shares": {"Ga149": 0.45, "N133": 0.1, "N135": 0.07}}]}}, "ends_in_HSE06": {"start": [{"atom": "Cl267", "bonds_angstrom": {"H268": 1.646, "Ga142": 2.337}, "bond_angles_degrees": [94.9]}, {"atom": "H268", "bonds_angstrom": {"Cl267": 1.646, "Ga149": 1.769}, "bond_angles_degrees": [131.1]}, {"atom": "Ga149", "bonds_angstrom": {"H268": 1.769, "N133": 1.921, "N123": 1.955, "N135": 1.967}, "bond_angles_degrees": [88.6, 106.9, 109.1, 112.3, 113.3, 123.7]}], "end": [{"atom": "Cl267", "bonds_angstrom": {"Al141": 2.171}}, {"atom": "H268", "bonds_angstrom": {"O241": 0.968}}, {"atom": "Ga149", "bonds_angstrom": {"N123": 2.006, "N133": 2.04, "N135": 2.047}, "bond_angles_degrees": [103.9, 107.4, 107.7]}]}, "near_atoms_in_HSE06_angstrom": {"start": {"H268": [0.2, 0.23, -0.02], "Ga149": [-0.27, -1.66], "Cl267": [1.31, 0.53], "O260": [-0.37, 1.97], "N135": [0.16, 1.61, -2.24], "O152": [0.89, -2.69, 0.04], "Si201": [-0.38, -2.66, 1.02], "N123": [1.1, -1.45, -2.33], "O241": [-2.83, 0.97, 0.25], "N133": [-2.05, -0.74, -2.15], "O247": [-1.78, -2.66], "Ga142": [1.94, 2.05, -1.6], "O243": [-1.39, 3.17], "Al141": [2.81, -0.98, -1.93], "Ga150": [-1.15, 2.89, -1.67], "Ga147": [-3.33, 0.61, -1.49], "Si182": [-1.43, -1.24, 3.18], "Ga146": [-2.39, -2.57, -1.49], "O254": [-1.71, 0.36, 3.45], "Si204": [-2.92, 2.47, 0.83], "O235": [0.58, 1.77, 3.58], "N126": [3.28, 0.77, -2.22], "O223": [3.11, 1.68, 2.78], "Ga120": [1.59, -4.19], "O154": [4.19, 1.72, 0.13], "Ga108": [-1.48, -4.26], "Ga118": [-2.06, -0.73, -4.11], "O219": [4.32, -0.32, 1.75], "Si178": [4.28, 1.28, 1.7], "N104": [-0.28, -0.2, -4.79], "O265": [-3.31, 2.61, 2.4]}, "top, those over 0.1 Å from the start": {"H268": [0.0, 0.0, 0.0], "Cl267": [1.57, 0.7, 0.36], "Al141": [2.78, -0.94, -1.83]}, "end, those over 0.1 Å from the start": {"H268": [-2.29, 0.36, 0.82], "Ga149": [-0.31, -1.43], "Cl267": [2.17, -0.46, 0.34], "N135": [0.32, 1.55, -2.12], "O152": [0.77, -3.0, 0.07], "Si201": [-0.48, -2.72, 1.01], "O241": [-2.88, 0.98, 0.38], "O247": [-1.89, -2.7, 0.24], "Ga142": [2.14, 2.0, -1.65], "O243": [-1.45, 3.14, 0.92], "Al141": [2.79, -1.0, -1.67], "Ga150": [-1.03, 2.84, -1.84], "Ga147": [-3.3, 0.55, -1.58], "O254": [-1.77, 0.36, 3.37], "Si204": [-2.98, 2.57, 1.03], "N126": [3.36, 0.69, -2.33], "O223": [2.88, 1.6, 2.63], "Ga120": [0.28, 1.52, -4.14], "O154": [3.91, 1.8, -0.06], "O219": [4.78, 0.03, 1.77], "Si178": [4.11, 1.47, 1.56], "O265": [-3.67, 2.55, 2.48]}}, "other_routes_in_r²SCAN": ["Its start relaxed to the end's bonds, or most of the way."], "run_times": ["r²SCAN relaxation in our DFT code (266 atoms): 43 s on 16 vCPUs (AMD EPYC).", "r²SCAN single point with a search for lower states in our DFT code, 6 runs (265 to 267 atoms): 146 to 230 s each on 16 vCPUs (AMD EPYC).", "sketches of the reaction's routes from a model of springs: 4 s on 2 vCPUs (AMD EPYC).", "searches for saddles and their ends with a learned potential, and not DFT (267 atoms): 67 s on one shared H100.", "r²SCAN single point in our DFT code, 3 runs (267 atoms): 103 to 352 s each on 16 vCPUs (AMD EPYC, Intel Xeon).", "r²SCAN relaxation of a reaction's end in our DFT code, 7 runs (265 to 267 atoms): 131 to 960 s each on 16 vCPUs (AMD EPYC, Intel Xeon).", "r²SCAN elastic band in our DFT code (267 atoms): 2,785 s on 32 vCPUs (Intel Xeon).", "HSE06 relaxation in our DFT code (266 atoms): 25 s on one H100.", "HSE06 single point with a search for lower states in our DFT code (266 atoms): 35 s on one H200.", "HSE06 relaxation of a reaction's end in our DFT code, 3 runs (265 to 267 atoms): 533 to 643 s each on 32 vCPUs (AMD EPYC, Intel Xeon).", "HSE06 elastic band in our DFT code (267 atoms): 8,287 s on 32 vCPUs (AMD EPYC).", "HSE06 single point with a search for lower states in our DFT code, 4 runs (266 to 267 atoms): 39 to 44 s each on one H100.", "HSE06 single point with a search for lower states in our DFT code (265 atoms): 1,179 s on 32 vCPUs (Intel Xeon).", "HSE06 relaxation of a reaction's end in our DFT code (266 atoms): 23 s on one H100.", "HISS single point with a search for lower states in our DFT code, 5 runs (266 to 267 atoms): 54 to 73 s each on one H100.", "HISS single point with a search for lower states in our DFT code (265 atoms): 2,392 s on 32 vCPUs (Intel Xeon).", "RPBE single point with a search for lower states in our DFT code, 6 runs (265 to 267 atoms): 142 to 507 s each on 16 vCPUs (AMD EPYC, AMD EPYC 9755, Intel Xeon).", "r²SCAN+rVV10 single point with a search for lower states in our DFT code, 6 runs (265 to 267 atoms): 160 to 434 s each on 16 vCPUs (AMD EPYC, Intel Xeon).", "LC-ωPBE single point with a search for lower states in our DFT code, 4 runs (266 to 267 atoms): 75 to 87 s each on one H100.", "LC-ωPBE single point with a search for lower states in our DFT code (266 atoms): 67 s on one H200.", "LC-ωPBE single point with a search for lower states in our DFT code (265 atoms): 6,148 s on 32 vCPUs (Intel Xeon).", "r²SCAN displacements of hydrogen in our DFT code, 3 runs (267 atoms): 313 to 752 s each on 16 vCPUs (AMD EPYC, Intel Xeon)."]}